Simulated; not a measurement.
{"formula": "Ta4Nb5Pd2", "space_group": "P-1", "property": "plasma frequency and Fermi velocity", "method": {"name": "r²SCAN", "program": "The DFT code and BoltzTraP2 26.3.1", "known_error": "In our tests on 28 metals, its plasma frequencies missed the measured ones by 13% in the median and were mostly too high, most of all in the magnets Fe and FeSn, at 1.7 and 2.6 times the measured."}, "notes": ["BoltzTraP2 interpolated the bands from 13402 irreducible k-points. The sums over the Fermi surface are at 300 K, without spin–orbit coupling. The plasma frequency is Drude's, unscreened. All electrons are taken to have one mean free path λ, which isn't calculated. Correlations that make electrons heavier are left out."], "structure": {"cell": {"a": 2.789, "b": 7.144, "c": 9.704, "alpha": 92.09, "beta": 95.64, "gamma": 97.22}, "sites": [["Ta", "2i", 0.1846, 0.6415, 0.9128], ["Ta", "2i", 0.2642, 0.4561, 0.3655], ["Nb", "1a", 0, 0, 0], ["Nb", "2i", 0.1032, 0.8207, 0.4583], ["Nb", "2i", 0.4416, 0.0942, 0.2683], ["Pd", "2i", 0.3712, 0.2781, 0.8153]], "relaxed_in": "r²SCAN", "starting_structure": "a calculated one from the Alexandria database"}, "values": {"plasma_frequency_eV": 3.53, "rms_fermi_velocity_1e5_m_per_s": 3.2, "resistivity_times_mean_free_path_1e-16_ohm_m2": 13.8, "lowest_plasma_frequency_eV": 3.08, "highest_plasma_frequency_eV": 4.08, "resistivity_times_mean_free_path_along_best_axis_1e-16_ohm_m2": 10.7, "resistivity_times_mean_free_path_along_worst_axis_1e-16_ohm_m2": 17.4}, "ground_state": {"method": "r²SCAN", "program": "dft", "energy_above_hull_meV_per_atom": 79, "magnetic_order": "none"}, "notes_on_the_results": {"notes": ["The plasma frequency is 4.08 eV at 5° from a, 3.36 at 14° from the normal to the ac plane and 3.08 at 15° from c, with a root mean square of 3.53. On their own k-mesh, these sums have 0.81 states per eV and atom at the Fermi level.", "The resistivity times λ is 10.7 × 10⁻¹⁶ Ω m² at 6° from the normal to the bc plane, 15.0 at 22° from [011] and 17.4 at 6° from [01−1], with a harmonic mean of 13.8."]}, "run_times": {"this_property": ["r²SCAN single point with band energies, 25 runs (11 atoms, 252 k-points): from 17 s (bands at 320 k-points) to 91 s (bands at 793 k-points) on 16 vCPUs, summing to 14 min.", "BoltzTraP2, band interpolation and Boltzmann transport, 3 runs (11 atoms, 11 bands): from 4 s (205 irreducible k-points) to 13 s (1,586 irreducible k-points) on 4 vCPUs (AMD EPYC), summing to 21 s.", "BoltzTraP2, band interpolation and Boltzmann transport, 2 runs (11 atoms, 11 bands): 44 s (4,607 irreducible k-points) and 7.6 min (13,402 irreducible k-points) on 32 vCPUs.", "Together these used 8.3 vCPU-hours."]}}